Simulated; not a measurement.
{"material": "amorphous Zr₀.₉Ti₀.₁O₁.₂₂N₀.₅₂ on GaN", "family": "amorphous insulators on GaN and silicon carbide", "design": {"channel": "GaN", "host": "Zr", "guest": "Ti", "share": 0.1, "nitrogen": 0.3}, "what": "one periodic stack of amorphous Zr₀.₉Ti₀.₁O₁.₂₂N₀.₅₂ and GaN(0001), with two interfaces", "formula": "Ga120Ti4Zr36H18N144O53", "method": "Quenched from the melt with the learned potential PET-MAD, and partly relaxed in r²SCAN with the channel's inner planes held. The barriers use this stack's line-up, HSE06 edges for the channel, and dielectric-dependent PBE0 edges for the vibrating glass. The channel is two mirrored halves, whose backs are capped with hydrogen and face each other across a gap.", "check_against_measurements": {"summary": "Barriers for holes were compared with 18 photoemission values from three groups, mostly of simple oxides on GaN. A change of insulator within one group's values was 0.63 eV off, against 1.03 eV for predicting no change, but among the metal oxides alone it was hardly better than predicting no change. Barriers for electrons failed the same check (1.6 eV off, no better than no change), and oxynitrides, the interface's own dipole and the other properties are unchecked.", "properties": {"barrier for holes": {"bar": "missed, with an error in a change of 0.63 eV, where 0.5 was allowed and predicting no change gives 1.03", "least_change_taken_as_resolved": "0.65 eV"}}, "failed": {"barrier for electrons": "an error in a change of 1.63 eV, against a bar of 0.50 and 1.60 for predicting no change"}}, "known_limit": "Against 12 measured cases on GaN and SiC, ten of this method's conduction edges were within about 0.8 eV, as often high as low. MgO's was about 3 eV too low, and that of an oxide of Al and Ti 1.5 eV too high. So a change in the barrier for electrons between insulators was no better than predicting none.", "caveats": ["By our own rule, a cell is partly crystallised if its cations' strongest Bragg peak is over half a perfect crystal's. Glassy ones have 0.15 to 0.4 of it, and some lie between.", "The hybrid's gaps of these glasses can miss those of real films by about 2 eV either way. Silica's is 9.9 eV against a measured 8.9 (Afanas'ev and Stesmans, 2000), and MgO's barriers on GaN are 2.3 eV for holes and 0.1 for electrons, against a measured 1.2 and 2.8 (Supardan and colleagues, 2019)."], "against_photoemission": "This very pair wasn't compared. In the check's ZrO₂ on GaN, the insulator's conduction edge over the channel's valence edge is 0.32 eV below one group's measured value, and the barrier for holes is 0.75 eV above one group's measured value. Nitrogen moves the valence edge, and this design may miss by another amount.", "quench_ps": 13.8, "partly_crystallised": false, "strongest_bragg_peak_of_the_cations": 0.205, "barriers_ev": {"electrons": 0.484, "holes": 0.194}, "r2scan_gap_at_one_k_point_ev": 2.361, "largest_force_left_ev_angstrom": 0.125, "structure_from_learned_potential": {"lattice_angstrom": [[9.567, 5.524, 0.0], [-9.567, 5.524, 0.0], [0.0, 0.0, 44.816]], "sites_fractional": [["Ga", 0.0016, 0.5029, 0.625], ["Ga", 0.1702, 0.8374, 0.6253], ["Ga", 0.0015, 0.0023, 0.6245], ["Ga", 0.1671, 0.3367, 0.6292], ["Ga", 0.3364, 0.6708, 0.6256], ["Ga", 0.3379, 0.1703, 0.6236], ["Ga", 0.5014, 0.5024, 0.6243], ["Ga", 0.6685, 0.8365, 0.6266], ["Ga", 0.5039, 0.005, 0.6261], ["Ga", 0.6699, 0.34, 0.6268], ["Ga", 0.8385, 0.6716, 0.625], ["Ga", 0.8362, 0.1702, 0.6254], ["N", 0.1702, 0.6707, 0.6111], ["N", 0.3376, 0.0029, 0.6112], ["N", 0.1686, 0.1709, 0.6123], ["N", 0.3331, 0.502, 0.6124], ["N", 0.5033, 0.8381, 0.612], ["N", 0.5042, 0.3374, 0.6106], ["N", 0.6693, 0.671, 0.612], ["N", 0.8338, 0.0023, 0.6115], ["N", 0.6694, 0.1719, 0.6121], ["N", 0.8357, 0.5039, 0.6112], ["N", 0.0035, 0.8368, 0.6109], ["N", 0.003, 0.3352, 0.6122], ["Ga", 0.1672, 0.6672, 0.5679], ["Ga", 0.334, 1.0, 0.5678], ["Ga", 0.1668, 0.1678, 0.5683], ["Ga", 0.3325, 0.4997, 0.5685], ["Ga", 0.5005, 0.834, 0.5682], ["Ga", 0.5012, 0.334, 0.5675], ["Ga", 0.6672, 0.6676, 0.5681], ["Ga", 0.833, 0.0001, 0.568], ["Ga", 0.6669, 0.1675, 0.5683], ["Ga", 0.8335, 0.5002, 0.5679], ["Ga", 0.0005, 0.8336, 0.5676], ["Ga", 0.001, 0.3335, 0.5685], ["N", 0.0, 0.5, 0.5538], ["N", 0.1667, 0.8333, 0.5538], ["N", 0.0, 0.0, 0.5538], ["N", 0.1667, 0.3333, 0.5538], ["N", 0.3333, 0.6667, 0.5538], ["N", 0.3333, 0.1667, 0.5538], ["N", 0.5, 0.5, 0.5538], ["N", 0.6667, 0.8333, 0.5538], ["N", 0.5, 0.0, 0.5538], ["N", 0.6667, 0.3333, 0.5538], ["N", 0.8333, 0.6667, 0.5538], ["N", 0.8333, 0.1667, 0.5538], ["Ga", 0.0, 0.5, 0.5102], ["Ga", 0.1667, 0.8333, 0.5102], ["Ga", 0.0, 0.0, 0.5102], ["Ga", 0.1667, 0.3333, 0.5102], ["Ga", 0.3333, 0.6667, 0.5102], ["Ga", 0.3333, 0.1667, 0.5102], ["Ga", 0.5, 0.5, 0.5102], ["Ga", 0.6667, 0.8333, 0.5102], ["Ga", 0.5, 0.0, 0.5102], ["Ga", 0.6667, 0.3333, 0.5102], ["Ga", 0.8333, 0.6667, 0.5102], ["Ga", 0.8333, 0.1667, 0.5102], ["N", 0.1667, 0.6667, 0.4959], ["N", 0.3333, 1.0, 0.4959], ["N", 0.1667, 0.1667, 0.4959], ["N", 0.3333, 0.5, 0.4959], ["N", 0.5, 0.8333, 0.4959], ["N", 0.5, 0.3333, 0.4959], ["N", 0.6667, 0.6667, 0.4959], ["N", 0.8333, 1.0, 0.4959], ["N", 0.6667, 0.1667, 0.4959], ["N", 0.8333, 0.5, 0.4959], ["N", 0.0, 0.8333, 0.4959], ["N", 1.0, 0.3333, 0.4959], ["Ga", 0.1667, 0.6667, 0.4522], ["Ga", 0.3333, 1.0, 0.4522], ["Ga", 0.1667, 0.1667, 0.4522], ["Ga", 0.3333, 0.5, 0.4522], ["Ga", 0.5, 0.8333, 0.4522], ["Ga", 0.5, 0.3333, 0.4522], ["Ga", 0.6667, 0.6667, 0.4522], ["Ga", 0.8333, 1.0, 0.4522], ["Ga", 0.6667, 0.1667, 0.4522], ["Ga", 0.8333, 0.5, 0.4522], ["Ga", 0.0, 0.8333, 0.4522], ["Ga", 1.0, 0.3333, 0.4522], ["N", 0.0, 0.5, 0.4379], ["N", 0.1667, 0.8333, 0.4379], ["N", 0.0, 0.0, 0.4379], ["N", 0.1667, 0.3333, 0.4379], ["N", 0.3333, 0.6667, 0.4379], ["N", 0.3333, 0.1667, 0.4379], ["N", 0.5, 0.5, 0.4379], ["N", 0.6667, 0.8333, 0.4379], ["N", 0.5, 0.0, 0.4379], ["N", 0.6667, 0.3333, 0.4379], ["N", 0.8333, 0.6667, 0.4379], ["N", 0.8333, 0.1667, 0.4379], ["Ga", 0.0, 0.5, 0.3943], ["Ga", 0.1667, 0.8333, 0.3943], ["Ga", 0.0, 0.0, 0.3943], ["Ga", 0.1667, 0.3333, 0.3943], ["Ga", 0.3333, 0.6667, 0.3943], ["Ga", 0.3333, 0.1667, 0.3943], ["Ga", 0.5, 0.5, 0.3943], ["Ga", 0.6667, 0.8333, 0.3943], ["Ga", 0.5, 0.0, 0.3943], ["Ga", 0.6667, 0.3333, 0.3943], ["Ga", 0.8333, 0.6667, 0.3943], ["Ga", 0.8333, 0.1667, 0.3943], ["N", 0.1667, 0.6667, 0.38], ["N", 0.3333, 1.0, 0.38], ["N", 0.1667, 0.1667, 0.38], ["N", 0.3333, 0.5, 0.38], ["N", 0.5, 0.8333, 0.38], ["N", 0.5, 0.3333, 0.38], ["N", 0.6667, 0.6667, 0.38], ["N", 0.8333, 1.0, 0.38], ["N", 0.6667, 0.1667, 0.38], ["N", 0.8333, 0.5, 0.38], ["N", 0.0, 0.8333, 0.38], ["N", 1.0, 0.3333, 0.38], ["H", 0.3333, 1.0, 0.3572], ["H", 0.1667, 0.1667, 0.3572], ["H", 0.3333, 0.5, 0.3572], ["H", 0.5, 0.8333, 0.3572], ["H", 0.6667, 0.6667, 0.3572], ["H", 0.6667, 0.1667, 0.3572], ["H", 0.8333, 0.5, 0.3572], ["H", 0.0, 0.8333, 0.3572], ["H", 1.0, 0.3333, 0.3572], ["Ga", 0.997, 0.5011, 0.9989], ["Ga", 0.1627, 0.8331, 0.0], ["Ga", 0.9964, 0.9987, 0.0008], ["Ga", 0.1642, 0.3331, 0.9991], ["Ga", 0.3334, 0.669, 0.0026], ["Ga", 0.3289, 0.1663, 0.0003], ["Ga", 0.4924, 0.4977, 0.0014], ["Ga", 0.6639, 0.8337, 0.0019], ["Ga", 0.4965, 0.9991, 0.0007], ["Ga", 0.6633, 0.3317, 0.9985], ["Ga", 0.832, 0.6692, 0.9999], ["Ga", 0.8311, 0.1689, 0.9991], ["N", 0.1628, 0.6662, 0.0143], ["N", 0.3286, 0.9999, 0.0142], ["N", 0.164, 0.1671, 0.0143], ["N", 0.3286, 0.4983, 0.0152], ["N", 0.4984, 0.8355, 0.0154], ["N", 0.4977, 0.3321, 0.0141], ["N", 0.6627, 0.6639, 0.0142], ["N", 0.8307, 0.0027, 0.0144], ["N", 0.6652, 0.1675, 0.0138], ["N", 0.8304, 0.4997, 0.0132], ["N", 0.9957, 0.8331, 0.0148], ["N", 0.9985, 0.3353, 0.0136], ["Ga", 0.1655, 0.6663, 0.0579], ["Ga", 0.3325, 1.0, 0.0578], ["Ga", 0.1667, 0.167, 0.0578], ["Ga", 0.3325, 0.4992, 0.0584], ["Ga", 0.5, 0.834, 0.0586], ["Ga", 0.5001, 0.3329, 0.0578], ["Ga", 0.6665, 0.6661, 0.058], ["Ga", 0.8334, 0.0011, 0.0579], ["Ga", 0.6671, 0.1671, 0.0576], ["Ga", 0.8331, 0.4998, 0.0573], ["Ga", 0.9995, 0.8333, 0.0581], ["Ga", 0.0001, 0.3338, 0.0574], ["N", 0.0, 0.5, 0.0722], ["N", 0.1667, 0.8333, 0.0722], ["N", 0.0, 0.0, 0.0722], ["N", 0.1667, 0.3333, 0.0722], ["N", 0.3333, 0.6667, 0.0722], ["N", 0.3333, 0.1667, 0.0722], ["N", 0.5, 0.5, 0.0722], ["N", 0.6667, 0.8333, 0.0722], ["N", 0.5, 0.0, 0.0722], ["N", 0.6667, 0.3333, 0.0722], ["N", 0.8333, 0.6667, 0.0722], ["N", 0.8333, 0.1667, 0.0722], ["Ga", 0.0, 0.5, 0.1159], ["Ga", 0.1667, 0.8333, 0.1159], ["Ga", 0.0, 0.0, 0.1159], ["Ga", 0.1667, 0.3333, 0.1159], ["Ga", 0.3333, 0.6667, 0.1159], ["Ga", 0.3333, 0.1667, 0.1159], ["Ga", 0.5, 0.5, 0.1159], ["Ga", 0.6667, 0.8333, 0.1159], ["Ga", 0.5, 0.0, 0.1159], ["Ga", 0.6667, 0.3333, 0.1159], ["Ga", 0.8333, 0.6667, 0.1159], ["Ga", 0.8333, 0.1667, 0.1159], ["N", 0.1667, 0.6667, 0.1302], ["N", 0.3333, 1.0, 0.1302], ["N", 0.1667, 0.1667, 0.1302], ["N", 0.3333, 0.5, 0.1302], ["N", 0.5, 0.8333, 0.1302], ["N", 0.5, 0.3333, 0.1302], ["N", 0.6667, 0.6667, 0.1302], ["N", 0.8333, 1.0, 0.1302], ["N", 0.6667, 0.1667, 0.1302], ["N", 0.8333, 0.5, 0.1302], ["N", 0.0, 0.8333, 0.1302], ["N", 1.0, 0.3333, 0.1302], ["Ga", 0.1667, 0.6667, 0.1739], ["Ga", 0.3333, 1.0, 0.1739], ["Ga", 0.1667, 0.1667, 0.1739], ["Ga", 0.3333, 0.5, 0.1739], ["Ga", 0.5, 0.8333, 0.1739], ["Ga", 0.5, 0.3333, 0.1739], ["Ga", 0.6667, 0.6667, 0.1739], ["Ga", 0.8333, 1.0, 0.1739], ["Ga", 0.6667, 0.1667, 0.1739], ["Ga", 0.8333, 0.5, 0.1739], ["Ga", 0.0, 0.8333, 0.1739], ["Ga", 1.0, 0.3333, 0.1739], ["N", 0.0, 0.5, 0.1881], ["N", 0.1667, 0.8333, 0.1881], ["N", 0.0, 0.0, 0.1881], ["N", 0.1667, 0.3333, 0.1881], ["N", 0.3333, 0.6667, 0.1881], ["N", 0.3333, 0.1667, 0.1881], ["N", 0.5, 0.5, 0.1881], ["N", 0.6667, 0.8333, 0.1881], ["N", 0.5, 0.0, 0.1881], ["N", 0.6667, 0.3333, 0.1881], ["N", 0.8333, 0.6667, 0.1881], ["N", 0.8333, 0.1667, 0.1881], ["Ga", 0.0, 0.5, 0.2318], ["Ga", 0.1667, 0.8333, 0.2318], ["Ga", 0.0, 0.0, 0.2318], ["Ga", 0.1667, 0.3333, 0.2318], ["Ga", 0.3333, 0.6667, 0.2318], ["Ga", 0.3333, 0.1667, 0.2318], ["Ga", 0.5, 0.5, 0.2318], ["Ga", 0.6667, 0.8333, 0.2318], ["Ga", 0.5, 0.0, 0.2318], ["Ga", 0.6667, 0.3333, 0.2318], ["Ga", 0.8333, 0.6667, 0.2318], ["Ga", 0.8333, 0.1667, 0.2318], ["N", 0.1667, 0.6667, 0.2461], ["N", 0.3333, 1.0, 0.2461], ["N", 0.1667, 0.1667, 0.2461], ["N", 0.3333, 0.5, 0.2461], ["N", 0.5, 0.8333, 0.2461], ["N", 0.5, 0.3333, 0.2461], ["N", 0.6667, 0.6667, 0.2461], ["N", 0.8333, 1.0, 0.2461], ["N", 0.6667, 0.1667, 0.2461], ["N", 0.8333, 0.5, 0.2461], ["N", 0.0, 0.8333, 0.2461], ["N", 1.0, 0.3333, 0.2461], ["H", 0.3333, 1.0, 0.2689], ["H", 0.1667, 0.1667, 0.2689], ["H", 0.3333, 0.5, 0.2689], ["H", 0.5, 0.8333, 0.2689], ["H", 0.6667, 0.6667, 0.2689], ["H", 0.6667, 0.1667, 0.2689], ["H", 0.8333, 0.5, 0.2689], ["H", 0.0, 0.8333, 0.2689], ["H", 1.0, 0.3333, 0.2689], ["Zr", 0.1674, 0.6696, 0.6891], ["Zr", 0.5037, 0.829, 0.698], ["Zr", 0.6525, 0.5036, 0.9362], ["O", 0.5141, 0.1715, 0.7222], ["Zr", 0.7374, 0.541, 0.8661], ["O", 0.777, 0.5503, 0.7306], ["Zr", 0.4334, 0.5226, 0.7506], ["Zr", 0.1751, 0.0399, 0.8768], ["Zr", 0.8303, 0.7361, 0.7605], ["O", 0.0058, 0.9357, 0.7695], ["O", 0.9882, 0.0081, 0.9601], ["O", 0.2304, 0.5907, 0.7782], ["O", 0.8268, 0.1591, 0.6674], ["O", 0.8252, 0.3123, 0.7247], ["O", 0.3342, 0.6618, 0.9618], ["O", 0.7035, 0.9311, 0.8419], ["Zr", 0.127, 0.3915, 0.793], ["O", 0.4941, 0.8468, 0.9056], ["O", 0.4752, 0.7871, 0.7989], ["O", 0.4843, 0.0102, 0.9603], ["O", 0.6566, 0.8247, 0.9616], ["O", 0.5046, 0.4905, 0.6657], ["O", 0.347, 0.6953, 0.6672], ["N", 0.6813, 0.0162, 0.7197], ["Zr", 0.9358, 0.5116, 0.7423], ["N", 0.4551, 0.7018, 0.7343], ["Zr", 0.2683, 0.6763, 0.8243], ["N", 0.9756, 0.1536, 0.7249], ["Zr", 0.292, 0.0076, 0.8113], ["O", 0.7651, 0.9897, 0.7861], ["N", 0.0965, 0.9519, 0.8322], ["O", 0.0361, 0.7037, 0.7192], ["O", 0.2928, 0.4804, 0.9057], ["Zr", 0.3377, 0.0147, 0.6943], ["Zr", 0.3503, 0.784, 0.7589], ["O", 0.9375, 0.3804, 0.7794], ["Zr", 0.5156, 0.1497, 0.8642], ["N", 0.8362, 0.783, 0.8105], ["Zr", 0.6869, 0.1965, 0.6921], ["N", 0.3516, 0.1656, 0.8432], ["O", 0.9982, 0.5017, 0.9554], ["Ti", 0.325, 0.3244, 0.9354], ["N", 0.5811, 0.5761, 0.8428], ["Ti", 0.5168, 0.1865, 0.7634], ["N", 0.1743, 0.8482, 0.6677], ["N", 0.813, 0.5153, 0.907], ["O", 0.3255, 0.1524, 0.7773], ["Ti", 0.0964, 0.3381, 0.7084], ["O", 0.8261, 0.6631, 0.9576], ["O", 0.5931, 0.3595, 0.7882], ["Zr", 0.7626, 0.3657, 0.8099], ["Ti", 0.4401, 0.5532, 0.8739], ["Zr", 0.9503, 0.0056, 0.814], ["N", 0.3241, 0.3912, 0.8549], ["Zr", 0.8149, 0.3338, 0.9266], ["O", 0.3453, 0.4285, 0.7916], ["Zr", 0.8149, 0.1416, 0.7538], ["O", 0.4321, 0.9902, 0.7769], ["O", 0.5127, 0.0193, 0.6689], ["N", 0.1664, 0.3323, 0.9557], ["O", 0.4711, 0.4743, 0.959], ["N", 0.8755, 0.5462, 0.8374], ["Zr", 0.6376, 0.7405, 0.8151], ["N", 0.6822, 0.3558, 0.6693], ["Zr", 0.8354, 0.0012, 0.6938], ["Zr", 0.0122, 0.8488, 0.6932], ["O", 0.1318, 0.8181, 0.96], ["O", 0.5108, 0.4456, 0.7201], ["Zr", 0.4415, 0.364, 0.8232], ["O", 0.8509, 0.1951, 0.957], ["Zr", 0.0042, 0.7362, 0.8188], ["O", 0.1656, 0.6737, 0.9103], ["O", 0.6263, 0.6502, 0.7729], ["N", 0.1807, 0.0386, 0.7131], ["Zr", 0.3231, 0.8263, 0.8854], ["O", 0.3342, 0.1839, 0.9572], ["N", 0.6726, 0.1829, 0.7791], ["O", 0.0475, 0.1822, 0.7862], ["O", 0.6177, 0.3535, 0.8463], ["O", 0.9664, 0.2996, 0.9004], ["N", 0.4389, 0.9685, 0.8394], ["O", 0.1715, 0.746, 0.8512], ["O", 0.1952, 0.7914, 0.7954], ["Zr", 0.9906, 0.1495, 0.9358], ["N", 0.2436, 0.3447, 0.7309], ["Zr", 0.19, 0.5312, 0.9378], ["O", 0.8415, 0.6802, 0.667], ["Zr", 0.0065, 0.7126, 0.9286], ["O", 0.4766, 0.3445, 0.9102], ["N", 0.9872, 0.1466, 0.8511], ["Zr", 0.4843, 0.1421, 0.9334], ["O", 0.037, 0.8555, 0.8969], ["O", 0.9748, 0.9804, 0.6656], ["N", 0.6586, 0.3308, 0.9553], ["O", 0.0237, 0.5182, 0.6651], ["O", 0.3585, 0.1782, 0.6649], ["Zr", 0.1282, 0.3399, 0.8691], ["Zr", 0.5981, 0.0074, 0.8087], ["O", 0.8442, 0.8362, 0.7189], ["Zr", 0.139, 0.124, 0.7486], ["N", 0.6577, 0.1811, 0.9006], ["Zr", 0.8016, 0.1054, 0.8704], ["O", 0.3907, 0.6828, 0.859], ["O", 0.1632, 0.1888, 0.9045], ["N", 0.1288, 0.4627, 0.8333], ["N", 0.1805, 0.3374, 0.6719], ["O", 0.7214, 0.1907, 0.8374], ["N", 0.3452, 0.0226, 0.8958], ["N", 0.337, 0.85, 0.7171], ["O", 0.6206, 0.6381, 0.9026], ["Zr", 0.3445, 0.3247, 0.6899], ["O", 0.9177, 0.6224, 0.7783], ["Zr", 0.6836, 0.5175, 0.6898], ["Zr", 0.6459, 0.8242, 0.9202], ["O", 0.662, 0.848, 0.6684], ["O", 0.1058, 0.5081, 0.7223], ["O", 0.819, 0.9997, 0.9061]]}, "structure_after_r2scan": {"lattice_angstrom": [[9.567, 5.524, 0.0], [-9.567, 5.524, 0.0], [0.0, 0.0, 44.816]], "sites_fractional": [["Ga", 0.0029, 0.5007, 0.6252], ["Ga", 0.1715, 0.8354, 0.6257], ["Ga", 0.0033, 0.0001, 0.6248], ["Ga", 0.1693, 0.335, 0.6297], ["Ga", 0.3384, 0.6693, 0.6253], ["Ga", 0.3392, 0.1686, 0.6243], ["Ga", 0.503, 0.501, 0.6246], ["Ga", 0.6702, 0.835, 0.6263], ["Ga", 0.5054, 0.0035, 0.6261], ["Ga", 0.6715, 0.3389, 0.6273], ["Ga", 0.8394, 0.6698, 0.625], ["Ga", 0.8383, 0.1683, 0.6254], ["N", 0.1717, 0.6689, 0.6111], ["N", 0.339, 0.0018, 0.6114], ["N", 0.1702, 0.1694, 0.6125], ["N", 0.3347, 0.5002, 0.6124], ["N", 0.5051, 0.8371, 0.6118], ["N", 0.505, 0.3356, 0.6109], ["N", 0.6705, 0.6693, 0.6119], ["N", 0.836, 0.0008, 0.6115], ["N", 0.6715, 0.1709, 0.6123], ["N", 0.8371, 0.5024, 0.6113], ["N", 0.0049, 0.835, 0.6109], ["N", 0.0052, 0.3335, 0.6122], ["Ga", 0.1673, 0.6671, 0.5681], ["Ga", 0.3341, 0.9999, 0.568], ["Ga", 0.1671, 0.1678, 0.5686], ["Ga", 0.3325, 0.4994, 0.5686], ["Ga", 0.5007, 0.834, 0.5682], ["Ga", 0.5013, 0.3337, 0.5678], ["Ga", 0.6673, 0.6673, 0.5682], ["Ga", 0.8333, 1.0, 0.5681], ["Ga", 0.6672, 0.1676, 0.5685], ["Ga", 0.8335, 0.4999, 0.5681], ["Ga", 0.0007, 0.8334, 0.5678], ["Ga", 0.0014, 0.3334, 0.5686], ["N", 0.0, 0.5, 0.5538], ["N", 0.1667, 0.8333, 0.5538], ["N", 0.0, 0.0, 0.5538], ["N", 0.1667, 0.3333, 0.5538], ["N", 0.3333, 0.6667, 0.5538], ["N", 0.3333, 0.1667, 0.5538], ["N", 0.5, 0.5, 0.5538], ["N", 0.6667, 0.8333, 0.5538], ["N", 0.5, 0.0, 0.5538], ["N", 0.6667, 0.3333, 0.5538], ["N", 0.8333, 0.6667, 0.5538], ["N", 0.8333, 0.1667, 0.5538], ["Ga", 0.0, 0.5, 0.5102], ["Ga", 0.1667, 0.8333, 0.5102], ["Ga", 0.0, 0.0, 0.5102], ["Ga", 0.1667, 0.3333, 0.5102], ["Ga", 0.3333, 0.6667, 0.5102], ["Ga", 0.3333, 0.1667, 0.5102], ["Ga", 0.5, 0.5, 0.5102], ["Ga", 0.6667, 0.8333, 0.5102], ["Ga", 0.5, 0.0, 0.5102], ["Ga", 0.6667, 0.3333, 0.5102], ["Ga", 0.8333, 0.6667, 0.5102], ["Ga", 0.8333, 0.1667, 0.5102], ["N", 0.1667, 0.6667, 0.4959], ["N", 0.3333, 1.0, 0.4959], ["N", 0.1667, 0.1667, 0.4959], ["N", 0.3333, 0.5, 0.4959], ["N", 0.5, 0.8333, 0.4959], ["N", 0.5, 0.3333, 0.4959], ["N", 0.6667, 0.6667, 0.4959], ["N", 0.8333, 1.0, 0.4959], ["N", 0.6667, 0.1667, 0.4959], ["N", 0.8333, 0.5, 0.4959], ["N", 0.0, 0.8333, 0.4959], ["N", 1.0, 0.3333, 0.4959], ["Ga", 0.1667, 0.6667, 0.4522], ["Ga", 0.3333, 1.0, 0.4522], ["Ga", 0.1667, 0.1667, 0.4522], ["Ga", 0.3333, 0.5, 0.4522], ["Ga", 0.5, 0.8333, 0.4522], ["Ga", 0.5, 0.3333, 0.4522], ["Ga", 0.6667, 0.6667, 0.4522], ["Ga", 0.8333, 1.0, 0.4522], ["Ga", 0.6667, 0.1667, 0.4522], ["Ga", 0.8333, 0.5, 0.4522], ["Ga", 0.0, 0.8333, 0.4522], ["Ga", 1.0, 0.3333, 0.4522], ["N", 0.0, 0.5, 0.4379], ["N", 0.1667, 0.8333, 0.4379], ["N", 0.0, 0.0, 0.4379], ["N", 0.1667, 0.3333, 0.4379], ["N", 0.3333, 0.6667, 0.4379], ["N", 0.3333, 0.1667, 0.4379], ["N", 0.5, 0.5, 0.4379], ["N", 0.6667, 0.8333, 0.4379], ["N", 0.5, 0.0, 0.4379], ["N", 0.6667, 0.3333, 0.4379], ["N", 0.8333, 0.6667, 0.4379], ["N", 0.8333, 0.1667, 0.4379], ["Ga", 0.0, 0.5, 0.3943], ["Ga", 0.1667, 0.8333, 0.3943], ["Ga", 0.0, 0.0, 0.3943], ["Ga", 0.1667, 0.3333, 0.3943], ["Ga", 0.3333, 0.6667, 0.3943], ["Ga", 0.3333, 0.1667, 0.3943], ["Ga", 0.5, 0.5, 0.3943], ["Ga", 0.6667, 0.8333, 0.3943], ["Ga", 0.5, 0.0, 0.3943], ["Ga", 0.6667, 0.3333, 0.3943], ["Ga", 0.8333, 0.6667, 0.3943], ["Ga", 0.8333, 0.1667, 0.3943], ["N", 0.1667, 0.6667, 0.38], ["N", 0.3333, 1.0, 0.38], ["N", 0.1667, 0.1667, 0.38], ["N", 0.3333, 0.5, 0.38], ["N", 0.5, 0.8333, 0.38], ["N", 0.5, 0.3333, 0.38], ["N", 0.6667, 0.6667, 0.38], ["N", 0.8333, 1.0, 0.38], ["N", 0.6667, 0.1667, 0.38], ["N", 0.8333, 0.5, 0.38], ["N", 0.0, 0.8333, 0.38], ["N", 1.0, 0.3333, 0.38], ["H", 0.3333, 1.0, 0.3572], ["H", 0.1667, 0.1667, 0.3572], ["H", 0.3333, 0.5, 0.3572], ["H", 0.5, 0.8333, 0.3572], ["H", 0.6667, 0.6667, 0.3572], ["H", 0.6667, 0.1667, 0.3572], ["H", 0.8333, 0.5, 0.3572], ["H", 0.0, 0.8333, 0.3572], ["H", 1.0, 0.3333, 0.3572], ["Ga", 0.9957, 0.4982, 0.9994], ["Ga", 0.1621, 0.8305, 0.0002], ["Ga", 0.9955, 0.9971, 0.0011], ["Ga", 0.1628, 0.3313, 0.9991], ["Ga", 0.3336, 0.6676, 0.0017], ["Ga", 0.3291, 0.1654, 0.0005], ["Ga", 0.4913, 0.4955, 0.0018], ["Ga", 0.6626, 0.8326, 0.0014], ["Ga", 0.4962, 0.9972, 0.0003], ["Ga", 0.6607, 0.33, 0.9977], ["Ga", 0.8294, 0.6667, 0.0005], ["Ga", 0.8304, 0.1672, 0.9992], ["N", 0.1631, 0.6638, 0.0143], ["N", 0.3287, 0.9987, 0.014], ["N", 0.1639, 0.1657, 0.0143], ["N", 0.3275, 0.4973, 0.0152], ["N", 0.497, 0.8337, 0.0155], ["N", 0.4969, 0.3303, 0.0146], ["N", 0.6613, 0.6634, 0.0144], ["N", 0.8296, 0.001, 0.0145], ["N", 0.6642, 0.1662, 0.0136], ["N", 0.8289, 0.4975, 0.0133], ["N", 0.9952, 0.8312, 0.0148], ["N", 0.9973, 0.3329, 0.014], ["Ga", 0.1659, 0.666, 0.0578], ["Ga", 0.3327, 0.9999, 0.0577], ["Ga", 0.1667, 0.1671, 0.0578], ["Ga", 0.3322, 0.4993, 0.0583], ["Ga", 0.4996, 0.8337, 0.0584], ["Ga", 0.5002, 0.3326, 0.0579], ["Ga", 0.6662, 0.6662, 0.058], ["Ga", 0.8329, 0.0008, 0.0579], ["Ga", 0.6668, 0.1671, 0.0573], ["Ga", 0.8326, 0.4992, 0.0573], ["Ga", 0.9994, 0.8331, 0.0581], ["Ga", 0.9999, 0.3334, 0.0575], ["N", 0.0, 0.5, 0.0722], ["N", 0.1667, 0.8333, 0.0722], ["N", 0.0, 0.0, 0.0722], ["N", 0.1667, 0.3333, 0.0722], ["N", 0.3333, 0.6667, 0.0722], ["N", 0.3333, 0.1667, 0.0722], ["N", 0.5, 0.5, 0.0722], ["N", 0.6667, 0.8333, 0.0722], ["N", 0.5, 0.0, 0.0722], ["N", 0.6667, 0.3333, 0.0722], ["N", 0.8333, 0.6667, 0.0722], ["N", 0.8333, 0.1667, 0.0722], ["Ga", 0.0, 0.5, 0.1159], ["Ga", 0.1667, 0.8333, 0.1159], ["Ga", 0.0, 0.0, 0.1159], ["Ga", 0.1667, 0.3333, 0.1159], ["Ga", 0.3333, 0.6667, 0.1159], ["Ga", 0.3333, 0.1667, 0.1159], ["Ga", 0.5, 0.5, 0.1159], ["Ga", 0.6667, 0.8333, 0.1159], ["Ga", 0.5, 0.0, 0.1159], ["Ga", 0.6667, 0.3333, 0.1159], ["Ga", 0.8333, 0.6667, 0.1159], ["Ga", 0.8333, 0.1667, 0.1159], ["N", 0.1667, 0.6667, 0.1302], ["N", 0.3333, 1.0, 0.1302], ["N", 0.1667, 0.1667, 0.1302], ["N", 0.3333, 0.5, 0.1302], ["N", 0.5, 0.8333, 0.1302], ["N", 0.5, 0.3333, 0.1302], ["N", 0.6667, 0.6667, 0.1302], ["N", 0.8333, 1.0, 0.1302], ["N", 0.6667, 0.1667, 0.1302], ["N", 0.8333, 0.5, 0.1302], ["N", 0.0, 0.8333, 0.1302], ["N", 1.0, 0.3333, 0.1302], ["Ga", 0.1667, 0.6667, 0.1739], ["Ga", 0.3333, 1.0, 0.1739], ["Ga", 0.1667, 0.1667, 0.1739], ["Ga", 0.3333, 0.5, 0.1739], ["Ga", 0.5, 0.8333, 0.1739], ["Ga", 0.5, 0.3333, 0.1739], ["Ga", 0.6667, 0.6667, 0.1739], ["Ga", 0.8333, 1.0, 0.1739], ["Ga", 0.6667, 0.1667, 0.1739], ["Ga", 0.8333, 0.5, 0.1739], ["Ga", 0.0, 0.8333, 0.1739], ["Ga", 1.0, 0.3333, 0.1739], ["N", 0.0, 0.5, 0.1881], ["N", 0.1667, 0.8333, 0.1881], ["N", 0.0, 0.0, 0.1881], ["N", 0.1667, 0.3333, 0.1881], ["N", 0.3333, 0.6667, 0.1881], ["N", 0.3333, 0.1667, 0.1881], ["N", 0.5, 0.5, 0.1881], ["N", 0.6667, 0.8333, 0.1881], ["N", 0.5, 0.0, 0.1881], ["N", 0.6667, 0.3333, 0.1881], ["N", 0.8333, 0.6667, 0.1881], ["N", 0.8333, 0.1667, 0.1881], ["Ga", 0.0, 0.5, 0.2318], ["Ga", 0.1667, 0.8333, 0.2318], ["Ga", 0.0, 0.0, 0.2318], ["Ga", 0.1667, 0.3333, 0.2318], ["Ga", 0.3333, 0.6667, 0.2318], ["Ga", 0.3333, 0.1667, 0.2318], ["Ga", 0.5, 0.5, 0.2318], ["Ga", 0.6667, 0.8333, 0.2318], ["Ga", 0.5, 0.0, 0.2318], ["Ga", 0.6667, 0.3333, 0.2318], ["Ga", 0.8333, 0.6667, 0.2318], ["Ga", 0.8333, 0.1667, 0.2318], ["N", 0.1667, 0.6667, 0.2461], ["N", 0.3333, 1.0, 0.2461], ["N", 0.1667, 0.1667, 0.2461], ["N", 0.3333, 0.5, 0.2461], ["N", 0.5, 0.8333, 0.2461], ["N", 0.5, 0.3333, 0.2461], ["N", 0.6667, 0.6667, 0.2461], ["N", 0.8333, 1.0, 0.2461], ["N", 0.6667, 0.1667, 0.2461], ["N", 0.8333, 0.5, 0.2461], ["N", 0.0, 0.8333, 0.2461], ["N", 1.0, 0.3333, 0.2461], ["H", 0.3333, 1.0, 0.2689], ["H", 0.1667, 0.1667, 0.2689], ["H", 0.3333, 0.5, 0.2689], ["H", 0.5, 0.8333, 0.2689], ["H", 0.6667, 0.6667, 0.2689], ["H", 0.6667, 0.1667, 0.2689], ["H", 0.8333, 0.5, 0.2689], ["H", 0.0, 0.8333, 0.2689], ["H", 1.0, 0.3333, 0.2689], ["Zr", 0.171, 0.6613, 0.6885], ["Zr", 0.5094, 0.8251, 0.6973], ["Zr", 0.6429, 0.5093, 0.9354], ["O", 0.5197, 0.1667, 0.7214], ["Zr", 0.7538, 0.5167, 0.8641], ["O", 0.7795, 0.5446, 0.7312], ["Zr", 0.4354, 0.5204, 0.7522], ["Zr", 0.2116, 0.0997, 0.8676], ["Zr", 0.8279, 0.7246, 0.7616], ["O", 0.0043, 0.9213, 0.7707], ["O", 0.9849, 0.0044, 0.9606], ["O", 0.2622, 0.5767, 0.7783], ["O", 0.8319, 0.1556, 0.6672], ["O", 0.8295, 0.3074, 0.7245], ["O", 0.3383, 0.6598, 0.9606], ["O", 0.7223, 0.9161, 0.8404], ["Zr", 0.1385, 0.381, 0.7936], ["O", 0.4295, 0.8303, 0.9039], ["O", 0.4925, 0.7768, 0.7983], ["O", 0.4848, 0.9977, 0.9596], ["O", 0.6471, 0.8267, 0.9613], ["O", 0.5078, 0.4882, 0.6659], ["O", 0.3507, 0.6893, 0.6668], ["N", 0.687, 0.0122, 0.7187], ["Zr", 0.9402, 0.5061, 0.7418], ["N", 0.4671, 0.6999, 0.7335], ["Zr", 0.3017, 0.6753, 0.826], ["N", 0.9815, 0.1455, 0.7253], ["Zr", 0.3011, 0.9871, 0.8082], ["O", 0.7813, 0.9879, 0.7849], ["N", 0.1128, 0.9442, 0.8315], ["O", 0.0376, 0.6928, 0.718], ["O", 0.2794, 0.4771, 0.9026], ["Zr", 0.3393, 0.0076, 0.6945], ["Zr", 0.3542, 0.7725, 0.7581], ["O", 0.9491, 0.3708, 0.7793], ["Zr", 0.5203, 0.1232, 0.8635], ["N", 0.8374, 0.7612, 0.8137], ["Zr", 0.6923, 0.1931, 0.6914], ["N", 0.3747, 0.1522, 0.8374], ["O", 0.9949, 0.4953, 0.9566], ["Ti", 0.3109, 0.3107, 0.9364], ["N", 0.5883, 0.5387, 0.8462], ["Ti", 0.5235, 0.177, 0.7626], ["N", 0.1772, 0.8419, 0.6679], ["N", 0.8047, 0.5078, 0.908], ["O", 0.3336, 0.1356, 0.7746], ["Ti", 0.1034, 0.3329, 0.7096], ["O", 0.8168, 0.6558, 0.9587], ["O", 0.6029, 0.346, 0.788], ["Zr", 0.773, 0.3424, 0.8097], ["Ti", 0.4478, 0.51, 0.8767], ["Zr", 0.9521, 0.9849, 0.8148], ["N", 0.3151, 0.3368, 0.8576], ["Zr", 0.8041, 0.3248, 0.9272], ["O", 0.3557, 0.4111, 0.793], ["Zr", 0.8202, 0.1357, 0.7529], ["O", 0.4433, 0.9763, 0.7752], ["O", 0.5163, 0.0164, 0.6686], ["N", 0.1607, 0.3282, 0.9559], ["O", 0.4668, 0.4653, 0.9607], ["N", 0.8931, 0.5252, 0.8357], ["Zr", 0.6307, 0.7127, 0.8202], ["N", 0.6834, 0.3531, 0.6698], ["Zr", 0.8409, 0.9956, 0.6935], ["Zr", 0.0143, 0.8406, 0.6935], ["O", 0.1337, 0.8085, 0.9604], ["O", 0.5143, 0.4465, 0.7209], ["Zr", 0.4575, 0.3502, 0.8213], ["O", 0.8491, 0.1915, 0.9573], ["Zr", 0.0137, 0.7196, 0.818], ["O", 0.133, 0.6384, 0.9101], ["O", 0.6254, 0.6344, 0.7762], ["N", 0.18, 0.0231, 0.7141], ["Zr", 0.2541, 0.8244, 0.888], ["O", 0.3334, 0.1787, 0.9575], ["N", 0.6779, 0.1685, 0.7791], ["O", 0.0671, 0.1723, 0.7888], ["O", 0.6349, 0.3283, 0.8459], ["O", 0.9543, 0.2765, 0.8986], ["N", 0.4411, 0.945, 0.8373], ["O", 0.1748, 0.7238, 0.8495], ["O", 0.2041, 0.7709, 0.7941], ["Zr", 0.9788, 0.1357, 0.9348], ["N", 0.2469, 0.3356, 0.7321], ["Zr", 0.1883, 0.5269, 0.9373], ["O", 0.8424, 0.6753, 0.6667], ["Zr", 0.9955, 0.6934, 0.931], ["O", 0.4679, 0.372, 0.9079], ["N", 0.0063, 0.1269, 0.8539], ["Zr", 0.4788, 0.1297, 0.9331], ["O", 0.0696, 0.8311, 0.8979], ["O", 0.9803, 0.9757, 0.6657], ["N", 0.6475, 0.3249, 0.9546], ["O", 0.0239, 0.5102, 0.6652], ["O", 0.3583, 0.1737, 0.6656], ["Zr", 0.1343, 0.3398, 0.8696], ["Zr", 0.6108, 0.9907, 0.8076], ["O", 0.8459, 0.8278, 0.7194], ["Zr", 0.1417, 0.1122, 0.7496], ["N", 0.6482, 0.1709, 0.9026], ["Zr", 0.8172, 0.0896, 0.8698], ["O", 0.4387, 0.6519, 0.8522], ["O", 0.1624, 0.1862, 0.9081], ["N", 0.1493, 0.4599, 0.8336], ["N", 0.1861, 0.3357, 0.6726], ["O", 0.736, 0.1685, 0.8374], ["N", 0.348, 0.0495, 0.8936], ["N", 0.3397, 0.8406, 0.7164], ["O", 0.5943, 0.6465, 0.9071], ["Zr", 0.3516, 0.3243, 0.6905], ["O", 0.9284, 0.6201, 0.7773], ["Zr", 0.6869, 0.5165, 0.6903], ["Zr", 0.5909, 0.8202, 0.9215], ["O", 0.6673, 0.8437, 0.6679], ["O", 0.1152, 0.5063, 0.7232], ["O", 0.7867, 0.9804, 0.9076]]}, "definitions": "The barrier for holes is the channel's valence edge less the insulator's, and that for electrons is the insulator's conduction edge less the channel's. By our own rule, the glass's valence edge passes over one filled level for every 20 anions, which in oxides usually puts it 0.2 to 0.7 eV under the highest, and with nitrogen can put it further. Its conduction edge passes over up to as many empty levels that are spread over fewer than ten atoms.", "run_times": ["r²SCAN and HSE06 on the channel's crystal (4 atoms): 11 s on 16 vCPUs (Intel Xeon).", "melt, quench and vibrations of the glass with PET-MAD, 6 runs (104 atoms): 777 to 2,066 s each on 4 vCPUs (AMD EPYC, Intel Xeon).", "r²SCAN relaxation of the glass in the DFT code, 6 runs (104 atoms): 247 to 752 s each on 16 vCPUs (AMD EPYC, Intel Xeon).", "levels of the glass in the DFT code, once with HSE06 and twice with dielectric-dependent PBE0, 6 runs (104 atoms): 214 to 901 s each on 16 vCPUs (AMD EPYC, Intel Xeon).", "melt and quench of the insulator on the channel with PET-MAD, 10 runs (285 atoms): 660 to 2,384 s each on 16 vCPUs (AMD EPYC, Intel Xeon).", "r²SCAN relaxation of the stack in the DFT code, 10 runs (375 atoms): 342 to 733 s each on 16 vCPUs (AMD EPYC, Intel Xeon)."]}